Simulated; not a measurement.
{"formula": "SrCrF4", "space_group": "C2/c", "property": "band gap and magnetic moments under pressure", "method": {"name": "r²SCAN+U (U = 1 eV on Cr), from cells of slightly less and more volume with the shape and atoms relaxed, at 0 K", "program": "dft", "known_error": "In our tests of r²SCAN on nine mostly stiff crystals without moments, the gap's dE/d ln V was on average 1.0 eV from the measured one and its dE/dP 7 meV per GPa, though a soft crystal's error per GPa can be many times that, and those tests say nothing of a magnet's slopes."}, "notes": ["The remaining notes are on the crystal's structure and ground state.", "In our tests on five chlorides and bromides, the gap in r²SCAN with a U was up to 1.5 eV too narrow. We have tested no fluoride, whose gap may be several eV too narrow.", "r²SCAN+U can choose the wrong magnetic order, or give one to a crystal that really has none."], "caution": "The crystal's structure or ground state is in some doubt; see the notes after the results.", "values": {"gap_slope_with_pressure_meV_per_GPa": null, "gap_slope_with_log_volume_eV": null, "least_direct_gap_slope_with_log_volume_eV": null, "log_moment_slope_with_log_volume": null, "hydrostatic_bulk_modulus_GPa": null}, "structure": {"cell": {"a": 7.171, "b": 11.205, "c": 5.627, "beta": 128.79}, "sites": [["Sr", "4e", 0, 0.1271, 0.25], ["Cr", "4e", 0, 0.6159, 0.25], ["F", "8f", 0.1674, 0.265, 0.6842], ["F", "8f", 0.2293, 0.4989, 0.2903]], "relaxed_in": "r²SCAN+U (U = 1 eV on Cr)", "starting_structure": "a calculated one from the Alexandria database"}, "ground_state": {"method": "r²SCAN+U", "program": "dft", "energy_above_hull_meV_per_atom": 37, "band_gap_eV": 2.98, "magnetic_order": "ferromagnetic"}, "notes_on_the_results": {"notes": ["Under pressure the cell has a strain that costs next to nothing, so no slope is given.", "The remaining notes are on the crystal's structure and ground state.", "The crystal lies 37 meV per atom above another structure of this formula, a measured one (COD 1534091) in space group I4/mcm.", "The lowest calculated mixture of competing phases rests on the fitted energy of Cr, with which that metal's compounds are usually off by 0.1 eV for each of its atoms, and seldom by over 0.3. Alloys and other metal-rich compounds of Cr are left out in r²SCAN+U, and one of them might lower the mixture."]}, "run_times": {"this_property": ["r²SCAN+U relaxation in a fixed cell, 5 runs (12 atoms, 224 k-points, spin-polarised): from 19 s (1 step) to 3.1 min (8 steps) on 16 vCPUs (Intel Xeon), summing to 5.4 min."]}}